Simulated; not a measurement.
{"formula": "VRuAs", "space_group": "P-62m", "property": "electric field gradients and quadrupole couplings", "method": {"name": "r²SCAN", "program": "dft", "known_error": "In our tests on 74 crystals, none a known magnet or with a U, 83 quadrupole couplings lay typically 10% from the measured ones, but small ones can be far off, and in four salts with nearly degenerate d orbitals Fe's Mössbauer splittings were mostly 1.6 to 3 times too large."}, "notes": ["The gradients are for atoms at rest. Vzz is the tensor's principal value of largest size. A coupling is the size of eQVzz/h, for the isotope's tabulated quadrupole moment Q (Stone, IAEA, INDC(NDS)-0833, 2021). A site's number counts its element's sites in the structure's order.", "The remaining notes are on the crystal's structure and ground state.", "A non-collinear magnetic order, of which none was calculated, may be lower.", "r²SCAN can give a metal moments that are too large, or that the real one lacks, and can choose the wrong order.", "r²SCAN's large moments on V made several metals' volumes over 5% too large in our tests."], "caution": "Some of these results are doubtful; see the notes after them.", "values": {"sites": {"V": {"Vzz_1e21_V_per_m2": 5.66, "asymmetry": 0.35, "isotope": "51V", "quadrupole_coupling_size_MHz": 7.12, "highest_NQR_line_MHz": 1.51}, "Ru": {"Vzz_1e21_V_per_m2": -2.03, "asymmetry": 0.71, "isotope": "101Ru", "quadrupole_coupling_size_MHz": 22.6, "highest_NQR_line_MHz": 6.27}, "As1": {"Vzz_1e21_V_per_m2": -6.23, "asymmetry": 0.23, "Vzz_axis": "along c", "isotope": "75As", "quadrupole_coupling_size_MHz": 46.8, "highest_NQR_line_MHz": 23.6}, "As2": {"Vzz_1e21_V_per_m2": 5.78, "asymmetry": 0.11, "Vzz_axis": "along c", "isotope": "75As", "quadrupole_coupling_size_MHz": 43.5, "highest_NQR_line_MHz": 21.8}}}, "structure": {"cell": {"a": 6.341, "c": 3.779}, "sites": [["V", "3f", 0.4114, 0, 0], ["Ru", "3g", 0.7491, 0, 0.5], ["As", "1a", 0, 0, 0], ["As", "2d", "1/3", "2/3", 0.5]], "relaxed_in": "r²SCAN", "starting_structure": "a calculated one from the Open Quantum Materials Database"}, "ground_state": {"method": "r²SCAN", "program": "dft", "energy_above_hull_meV_per_atom": 30, "magnetic_order": "antiferromagnetic"}, "notes_on_the_results": {"notes": ["By Löwdin's projections, As1's p orbital along the axis of Vzz holds 1.23 electrons, and the two across it 1.21 each on average; As2's p orbital along the axis of Vzz holds 1.27 electrons, and the two across it 1.26 each on average. These counts move charge from anions to cations, so they compare only between sites with like neighbours, and to about 0.03 electron. In our tests an imbalance of under 0.2 electron followed the gradient poorly.", "At V and Ru, a coarser mesh of k-points may change the gradient by up to a quarter, or by 0.04 × 10²¹ V/m² where it is small.", "The gradients are those of the magnetic state, whose order, uneven filling of the orbitals or slight distortion can give a site a gradient or an asymmetry that the structure's symmetry forbids. Where it makes a site's atoms differ, the largest is given. Vzz runs from +5.43 to +5.66 at V and from −2.03 to +1.88 at Ru. An NQR line leaves out the hyperfine field of that order, which would split it.", "The remaining notes are on the crystal's structure and ground state.", "The crystal lies 30 meV per atom above another structure of this formula, one from OQMD in space group F-43m.", "In its magnetic order, a distortion strains the crystal by up to 0.4% and shifts atoms by up to 0.03 Å, which is averaged out in the structure that is given."]}, "run_times": {"this_property": ["r²SCAN single point with electric field gradients, 2 runs (18 atoms, spin-polarised): 3.7 min (352 k-points) and 5.7 min (672 k-points) on 16 vCPUs (Intel Xeon).", "r²SCAN single point (18 atoms, 352 k-points, spin-polarised): 4.5 min on 16 vCPUs (Intel Xeon).", "Together these used 3.7 vCPU-hours."]}}